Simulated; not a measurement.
{"capacitor": "A film of wurtzite Zn₀.₆₇Mg₀.₃₃O (0001), 8 cation planes thick, at the polar bulk's lattice, between Nb-ended NbN(111) electrodes", "model": "It's a periodic stack at 0 K, which starts as one domain with abrupt, coherent interfaces, though the search may move their outermost anions. One slab of the electrode joins the film's top to the next image's bottom, which shorts the capacitor. The cell's area is 27.2 Å², each plane has 3 of the film's cations, and the electrodes are strained onto it. The alloy is one ordered arrangement, with the same composition in every layer, and its rarer cations in zigzag chains of neighbours across the film, so its gap can differ from a random alloy's. Unless a change is named, the film starts stoichiometric, in whole bilayers. Polarisation is counted from the flat, layered form's, so it points to the metal-polar face.", "method": "Plane-wave PAW DFT in VASP 6.6.1 at 520 eV, with 6 irreducible k-points, Gaussian smearing of 0.15 eV and no spin. For each face the learned potential PET-MAD proposed structures, from a basin-hopping search of the registry and the outermost atoms' places, at one orientation of the electrode. Where it found several low ones, they were ranked by three DFT steps each, in a film of 6 cation planes whose middle was held as in the bulk. The whole stack's atoms and its third cell vector were then relaxed in r²SCAN+rVV10, with PET-MAD proposing the steps. Every other method is a single point on that structure. A barrier is the distance from the Fermi level to the film's band edge, extrapolated to its outermost cations along the straight line of the electrostatic potential at its middle's atoms, whose slope is the field. In a polar (001) fluorite that line is fitted with a tail from each face, which falls to 31% a plane, so its field is the one that the middle would have without the faces' distortions. r²SCAN+rVV10's edges are those of a crystal that repeats the film's middle, on a Γ-centred mesh and without spin–orbit coupling. Each other method's edges are those, moved by its difference from r²SCAN+rVV10 in the bulk. r²SCAN+rVV10, PBEsol, LDA and RPBE, whose gaps are too small, are each self-consistent in the whole stack. The values with HSE06's edges keep r²SCAN+rVV10's potential and Fermi level in the stack. The polarisation is the Berry phase of the crystal that repeats the middle, and the displacement field adds the electrons' response to the film's field, by PBEsol's optical permittivity. A layer's offset is null where it lacks a fifth or more of the bulk's anions. A contact is a pair within 1.2 times the sum of its covalent radii, and isn't a bond where anions lie between two metals.", "known_errors": "These ideal interfaces miss our marks against measured ones, which are rough, oxidised and full of defects. Our 52 barriers with HSE06's edges are a mean of 0.6 eV (28%) off, counting three that we couldn't calculate as wholly wrong, and their changes between electrodes 0.47 eV (94%), with 71% of signs right. In GaN the Fermi level always came out too near the valence band, by up to 1.2 eV. In our own tests, HSE06 in the whole stack differed from its edges alone by a mean of 0.15 eV, and by up to 0.7 (25%). An electrode twice as thick moved two stacks' barriers by up to 0.07 eV (3%), and Quantum ESPRESSO matched VASP's PBEsol barriers to a mean of 0.01 eV (under 1%). The barriers' changes on switching also miss our mark. Eight are a mean of 0.7 eV (130%) from measured ones, which is worse than guessing no change. SrRuO₃'s screening length on BaTiO₃ is 2.1 and 3.4 times two measured ones. An electrode twice as thick moved two stacks' changes by 0.05 eV (14 and 10%). Faces of nearly the same energy can have very different barriers, and the search can miss a lower one. Between HfO₂, Hf₀.₅Zr₀.₅O₂ and ZrO₂ on one electrode, beyond the usual shift between those films, 30% of the barriers differed by over 0.25 eV (14% of their mean), and the worst by 2.5 eV, which can reverse the change on switching. So such a difference may come from the face that was found, and not from the film or electrode.", "numerical_checks": "The relaxation took 10 DFT points, and left a largest force of 0.019 eV/Å. A single point with spin ended with no moment over 0.05 µB. A finer k-mesh moves PBEsol's barriers by up to 0.047 eV (2.9% of its gap), and the voltage across the film from -0.655 to -0.626 V (by 4%).", "doubts": ["Some of these results are doubtful; see the notes after them."], "the_film's_bulk": {"lattice": "stress-free", "atoms_in_its_cell": 12, "that_cell's_r²SCAN+rVV10_edges_A": [5.607, 5.609, 5.167], "angles_deg": [90.0, 90.0, 120.0], "gaps_eV": {"r²SCAN+rVV10": 2.15, "PBEsol": 1.62, "LDA": 1.66, "RPBE": 1.83, "HSE06": 3.45}, "the_polar_phase's_r²SCAN+rVV10_polarisation_across_the_film_uC_per_cm2": 82.8, "its_PBEsol_optical_permittivity": 4.1}, "the_electrodes": {"crystal": "rock-salt NbN", "face": "Nb-ended NbN(111)", "r²SCAN+rVV10_bulk_a_b_c_A": [4.403, 4.403, 4.403], "principal_strains_to_fit_the_film_percent": [4.0, 4.0], "atomic_planes": 7, "atoms_in_its_first_plane": {"Nb": 3}}, "on_switching": {"about": "The downward state is the upward one inverted. Each polarity has its own lowest interfaces, so these include any change in their bonding or registry, which a real electrode may not follow. The effective screening length is ε₀ times the barrier's change over the displacement field's, and is negative where that bonding outweighs the imperfect screening.", "either_electrode": {"electron_barrier_with_the_polarisation_pointing_away_less_towards_it_eV": {"r²SCAN+rVV10": 0.74, "PBEsol": 0.65, "LDA": 0.65, "RPBE": 0.67, "the_methods_agree_in_sign": "yes", "PBEsol_on_a_finer_k-mesh": 0.63}, "r²SCAN+rVV10_effective_screening_length_A": 0.042}}, "polarised_upwards": {"outcome": "It stays polar, with 96% of the bulk's polarisation across its middle.", "between_the_outermost_cation_planes_A": 17.72, "barriers_at_the_bottom_and_top_eV": {"HSE06's edges on r²SCAN+rVV10's line-up": {"for_electrons": [0.36, -0.38], "for_holes": [3.12, 3.86]}, "r²SCAN+rVV10": {"for_electrons": [-0.03, -0.77], "for_holes": [2.2, 2.94]}, "PBEsol": {"for_electrons": [-0.22, -0.88], "for_holes": [1.87, 2.52]}, "LDA": {"for_electrons": [-0.21, -0.87], "for_holes": [1.9, 2.55]}, "RPBE": {"for_electrons": [-0.12, -0.8], "for_holes": [1.98, 2.65]}, "PBEsol_on_a_finer_k-mesh": {"for_electrons": [-0.21, -0.83], "for_holes": [1.85, 2.48]}}, "upward_field_in_the_film_MV_per_cm": {"r²SCAN+rVV10": -4.2, "PBEsol": -3.7, "LDA": -3.7, "RPBE": -3.8}, "r²SCAN+rVV10_in_the_middle": {"upward_polarisation_of_its_structure_at_no_field_uC_per_cm2": 79.9, "upward_displacement_field_uC_per_cm2": 78.4, "strain_across_the_film_percent": -0.4}, "r²SCAN+rVV10_cation_planes_from_the_bottom": {"height_A": [0.0, 2.57, 5.14, 7.71, 10.28, 12.85, 15.46, 17.72], "cations'_offset_above_their_layer's_anions_A": [0.83, 0.59, 0.59, 0.59, 0.59, 0.57, 0.6, -0.24], "that_offset_in_the_bulk_A": [0.61, 0.61, 0.61, 0.61, 0.61, 0.61, 0.61, 0.61], "states_at_the_Fermi_level_per_eV_and_cation": [0.064, 0.0061, 0.0021, 0.0015, 0.0015, 0.0023, 0.014, 0.03], "cations'_mean_Bader_charge_e": [0.99, 1.4, 1.41, 1.41, 1.41, 1.41, 1.17, 0.72]}, "r²SCAN+rVV10_interfaces": {"bottom": {"outermost_cations_to_the_electrode's_first_plane_A": 2.48, "that_plane's_buckling_A": 0.2, "outermost_non-metals'_heights_beyond_those_cations_A": {"O": [0.38, 0.4, 1.7]}, "contacts_from_the_film_to_the_electrode": [{"pair": "O–Nb", "per_nm2": 18.4, "shortest_and_mean_A": [2.03, 2.07]}, {"pair": "Zn–Nb", "per_nm2": 22.0, "shortest_and_mean_A": [2.9, 3.05]}, {"pair": "Mg–Nb", "per_nm2": 11.0, "shortest_and_mean_A": [3.15, 3.29]}], "this_face_has_reacted": "The electrode took 1 of the film's O in each cell, against 3 of its cations in a plane.", "Bader_charge_of_the_electrode's_nearer_half_e_per_nm2": 7.56, "outermost_non-metals'_mean_Bader_charges_e": {"O": -1.36}, "search": "PET-MAD relaxed 192 structures, and DFT tried 4. In J/m² over the chosen one they had 0.00, 0.41, 0.40, 0.13 in r²SCAN+rVV10, roughly, and 0.00, 0.13, 0.15, 0.16 on PET-MAD."}, "top": {"outermost_cations_to_the_electrode's_first_plane_A": 2.38, "that_plane's_buckling_A": 0.36, "outermost_non-metals'_heights_beyond_those_cations_A": {"O": [-0.58, -0.17, 1.47]}, "contacts_from_the_film_to_the_electrode": [{"pair": "O–Nb", "per_nm2": 14.7, "shortest_and_mean_A": [2.08, 2.17]}, {"pair": "Zn–Nb", "per_nm2": 22.0, "shortest_and_mean_A": [2.74, 2.87]}, {"pair": "Mg–Nb", "per_nm2": 11.0, "shortest_and_mean_A": [3.21, 3.41]}], "the_film_is_reconstructed_here": "Its last bilayer has flipped over, with O outside its cations.", "this_face_has_reacted": "The electrode took 1 of the film's O in each cell, against 3 of its cations in a plane.", "Bader_charge_of_the_electrode's_nearer_half_e_per_nm2": 6.99, "outermost_non-metals'_mean_Bader_charges_e": {"O": -1.41}, "search": "PET-MAD relaxed 192 structures, and DFT tried 4. In J/m² over the chosen one they had 0.04, 0.06, 0.00, 0.09 in r²SCAN+rVV10, roughly, and -0.14, -0.12, 0.00, 0.00 on PET-MAD."}}, "r²SCAN+rVV10_structure": {"formula": "O24Mg8Zn16Nb12N9", "cell_A": [[5.607, 0.0, 0.0], [-2.804, 4.858, 0.0], [1.179, -1.989, 29.762]], "atoms_x_y_z_A": "Nb 5.42 0.28 -4.79; Nb -0.22 3.33 -4.77; Nb 2.83 1.84 -4.76; N 0.92 1.75 -3.64; N 3.61 0.08 -3.63; N 3.52 3.59 -3.62; Nb 4.51 1.88 -2.61; Nb 1.74 3.37 -2.42; Nb 1.80 0.18 -2.42; O 5.44 0.27 -1.70; O 1.70 3.19 -0.40; O 1.97 0.12 -0.38; Zn 3.10 1.75 -0.09; Zn -0.27 3.04 -0.08; Mg 2.82 4.79 0.17; O -0.01 3.22 1.93; O 2.86 1.63 1.93; O -2.77 4.85 2.08; Zn 1.85 3.19 2.53; Mg 1.94 0.01 2.55; Zn -0.92 1.64 2.62; O 1.88 3.22 4.53; O -0.91 4.85 4.54; O -0.92 1.60 4.59; Mg 2.82 4.83 5.12; Zn 0.02 3.23 5.14; Zn 2.81 1.61 5.15; O -2.78 4.83 7.10; O 0.02 3.22 7.13; O 2.82 1.60 7.14; Mg -0.91 4.83 7.69; Zn -0.90 1.60 7.71; Zn 1.89 3.22 7.73; O -0.95 4.83 9.65; O -0.92 1.60 9.72; O 1.86 3.23 9.72; Zn 2.79 1.58 10.25; Mg -2.79 4.84 10.29; Zn -0.02 3.24 10.32; O 2.75 1.56 12.23; O -2.76 4.85 12.26; O -0.04 3.28 12.33; Zn 4.63 1.59 12.75; Zn 1.89 3.23 12.77; Mg 1.84 0.03 13.02; O 4.59 1.52 14.72; O 1.91 3.20 14.74; O -1.01 4.84 15.10; Zn 0.04 3.07 15.18; Mg 2.63 4.83 15.52; Zn 2.87 1.76 15.67; O 0.11 2.98 17.14; Mg -0.83 4.69 17.28; O 2.75 4.76 17.55; Zn 4.42 1.68 17.92; Zn 1.94 2.83 17.97; O -0.77 4.67 19.20; Nb -2.73 4.85 19.86; Nb 2.94 1.48 20.22; Nb 0.11 3.01 20.22; N -1.85 3.21 21.18; N 1.17 4.69 21.20; N 1.02 1.27 21.28; Nb 1.95 2.99 22.34; Nb -0.83 1.54 22.37; Nb -0.73 4.57 22.38; N -2.67 4.66 23.57; N 2.92 1.42 23.71; N 0.15 3.05 23.75"}}, "notes_on_the_results": {"doubts": ["In this stack, the bottom face reacted in the search and isn't abrupt, as the electrode took 1 of the film's O in each cell, against 3 of its cations in a plane.", "In this stack, the top face reacted in the search and isn't abrupt, as the electrode took 1 of the film's O in each cell, against 3 of its cations in a plane.", "In this stack, in r²SCAN+rVV10 a band edge at a face is within 0.3 eV of the Fermi level or past it, so carriers may spill into the film and screen it more than they would with the true gap."]}, "run_times": ["r²SCAN+rVV10 relaxation of the film's bulk crystal in VASP (12 atoms): 1,563 s on 32 vCPUs (AMD EPYC).", "r²SCAN+rVV10, PBEsol, LDA, RPBE, TASK band edges of the film's bulk crystal in VASP (12 atoms): 233 s on 32 vCPUs (AMD EPYC).", "HSE06 band edges of the film's bulk crystal in VASP (12 atoms): 1,247 s on 32 vCPUs (AMD EPYC).", "r²SCAN+rVV10 Berry phases and PBEsol optical permittivity of the film's bulk crystal in VASP (12 atoms): 594 s on 32 vCPUs (AMD EPYC).", "r²SCAN+rVV10 relaxation of an electrode's bulk crystal in VASP (8 atoms): 891 s on 16 vCPUs (AMD EPYC).", "search for an interface's structure with the learned potential PET-MAD, 2 runs (45 atoms): 160 to 226 s each on 32 vCPUs (Intel Xeon).", "first relaxation of a capacitor with the learned potential PET-MAD, 8 runs (57 to 69 atoms): 13 to 37 s each on 8 vCPUs (AMD EPYC, Intel Xeon).", "r²SCAN+rVV10 relaxation of a capacitor in VASP, with steps from PET-MAD, 9 runs (57 to 69 atoms): 1,548 to 3,915 s each on 32 vCPUs (AMD EPYC, Intel Xeon).", "r²SCAN+rVV10 single point of a capacitor in VASP, with Bader charges by critic2 (69 atoms): 683 s on 32 vCPUs (AMD EPYC).", "PBEsol, LDA, RPBE single points of a capacitor in VASP (69 atoms): 603 s on 32 vCPUs (AMD EPYC).", "PBEsol single point of a capacitor in VASP (69 atoms): 408 s on 32 vCPUs (AMD EPYC).", "r²SCAN+rVV10 single point of a capacitor with spin in VASP (69 atoms): 1,395 s on 32 vCPUs (AMD EPYC).", "r²SCAN+rVV10 band edges and Berry phase of a crystal that repeats the film's middle in VASP (12 atoms): 106 s on 32 vCPUs (AMD EPYC)."]}